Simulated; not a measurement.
{"series": "Ir(C2H4)2(acac)* → Ir(CH3C(O)CC(CH3)O)(C2H4)2* + H* (acac is acetylacetonate, C5H7O2), on the clean faces of conductors", "what_changes": "the face", "about": "These values are gathered from the members' own records, and the series may have further members that aren't given here. A pair of members is compared in the methods that have both. The methods disagree on it if two put it in opposite orders, each by more than any stated margin, and it's otherwise too close to tell if one is within that margin. Signs are counted likewise. A percentage is null where the mean size is within the margin. Agreement between methods doesn't show that they're right.", "quantities": [{"quantity": "the reaction's energy, in eV", "methods_and_checks": ["Plane-wave PAW DFT. rev-vdW-DF2 made the structures and vibrations, from starts that learned potentials proposed, and r²SCAN+rVV10, optB88-vdW and RPBE are single points on those structures. optB88-vdW is close kin to rev-vdW-DF2, so their agreement shows little, and RPBE has no dispersion, so it binds large fragments too weakly. A star marks what is adsorbed. Each fragment is alone in its cell on a clean face, where a film that grows is crowded and rough. Energies are electronic, with no zero-point energy unless they say so. Against 9 binding energies of H, O and small molecules on Ru, Rh and Ir, derived from measurements, the mean absolute error was 0.33 eV (29% of the mean size) in rev-vdW-DF2, 0.49 (43%) in r²SCAN+rVV10, 0.33 (29%) in optB88-vdW and 0.29 (25%) in RPBE. In rev-vdW-DF2, all of them were too strong. RPBE's error is mostly that of NH₃ and two alkanes, which it binds too weakly or not at all. In rev-vdW-DF2, 7 differences between them of over 0.2 eV (0.61 on average) were 25% off, and 100% had the right sign. So rev-vdW-DF2 missed our pass mark (0.2 eV and 25%, with differences under 50% off and 85% right in sign). Trends between faces are barely tested. No measured case had a halogen, a precursor or a large ligand, or was on Mo or a compound. In all 26 whole reactions that were checked against tabulated enthalpies (of metal halides, carbonyls and RuO₄), all four methods put the way from the gaseous precursor to the film too far uphill, by a mean 1.6 to 1.9 eV a molecule (47% to 57% of the mean size). Their spread doesn't show this error, and how it's shared among the steps is unknown."], "members": [{"member": "Ir(111)", "rev-vdW-DF2": -0.61, "r²SCAN+rVV10": -0.7, "optB88-vdW": -0.52, "RPBE": -0.67}, {"member": "Ir(211)", "rev-vdW-DF2": -1.66, "r²SCAN+rVV10": -1.76, "optB88-vdW": -1.49, "RPBE": -1.42}], "agreement": {"margin": 0.05, "all methods but RPBE": {"on_each_member's_sign": {"agree": 2, "disagree": 0}, "on_each_pair's_order": {"agree": 1, "disagree": 0}}, "all methods": {"on_each_member's_sign": {"agree": 2, "disagree": 0}, "on_each_pair's_order": {"agree": 1, "disagree": 0}}, "r²SCAN+rVV10 against rev-vdW-DF2": {"on_each_member's_sign": {"agree": 2, "disagree": 0}, "on_each_pair's_order": {"agree": 1, "disagree": 0}, "mean_difference": -0.095, "mean_absolute_difference_as_percent_of_the_mean_size": 8.4, "mean_absolute_difference_in_changes_between_members_as_percent_of_their_mean_size": 1.0}, "optB88-vdW against rev-vdW-DF2": {"on_each_member's_sign": {"agree": 2, "disagree": 0}, "on_each_pair's_order": {"agree": 1, "disagree": 0}, "mean_difference": 0.13, "mean_absolute_difference_as_percent_of_the_mean_size": 11.5, "mean_absolute_difference_in_changes_between_members_as_percent_of_their_mean_size": 7.6}, "RPBE against rev-vdW-DF2": {"on_each_member's_sign": {"agree": 2, "disagree": 0}, "on_each_pair's_order": {"agree": 1, "disagree": 0}, "mean_difference": 0.09, "mean_absolute_difference_as_percent_of_the_mean_size": 13.2, "mean_absolute_difference_in_changes_between_members_as_percent_of_their_mean_size": 28.6}}}, {"quantity": "the barrier, as the rise from the reactants to the highest of them, the top and the products, in eV", "methods_and_checks": ["Plane-wave PAW DFT. rev-vdW-DF2 made the structures and vibrations, from starts that learned potentials proposed, and r²SCAN+rVV10, optB88-vdW and RPBE are single points on those structures. optB88-vdW is close kin to rev-vdW-DF2, so their agreement shows little, and RPBE has no dispersion, so it binds large fragments too weakly. A star marks what is adsorbed. Each fragment is alone in its cell on a clean face, where a film that grows is crowded and rough. Energies are electronic, with no zero-point energy unless they say so. Against 15 barriers of small molecules on Ru, Rh, Ir and NiAl, derived from measurements (three are those of functionals that match molecular beams, one of them RPBE), the mean absolute error was 0.41 eV (46% of the mean size) in rev-vdW-DF2, 0.50 (55%) in r²SCAN+rVV10, 0.35 (39%) in optB88-vdW and 0.16 (18%) in RPBE. On average rev-vdW-DF2 put the 7 from the gas 0.56 eV (77%) too low, the 5 splittings on the surface 0.29 eV (31%) too low and the 3 recombinations 0.28 eV (22%) too high. In rev-vdW-DF2, 29 differences between them of over 0.2 eV (0.87 on average) were 58% off, and 86% had the right sign. So rev-vdW-DF2 missed our pass mark (0.2 eV and 25%, with differences under 50% off and 85% right in sign). RPBE met it. Trends between faces are barely tested. No measured case had a halogen, a precursor or a large ligand, or was on Mo or a silicide. In all 26 whole reactions that were checked against tabulated enthalpies (of metal halides, carbonyls and RuO₄), all four methods put the way from the gaseous precursor to the film too far uphill, by a mean 1.6 to 1.9 eV a molecule (47% to 57% of the mean size). Their spread doesn't show this error, and how it's shared among the steps is unknown."], "members": [{"member": "Ir(111)", "note": "On PET-MAD the molecule broke as it landed in 23 of 112 tries, so it probably also has a faster way to split than this one.", "rev-vdW-DF2": 0.67, "r²SCAN+rVV10": 0.67, "optB88-vdW": 0.78, "RPBE": 0.61}, {"member": "Ir(211)", "note": "On PET-MAD the molecule broke as it landed in 16 of 112 tries, so it probably also has a faster way to split than this one.", "rev-vdW-DF2": 0.83, "r²SCAN+rVV10": 0.93, "optB88-vdW": 0.8, "RPBE": 0.57}], "agreement": {"margin": 0.05, "all methods but RPBE": {"on_each_member's_sign": {"agree": 2, "disagree": 0}, "on_each_pair's_order": {"agree": 0, "disagree": 0, "too_close_to_tell": 1}}, "all methods": {"on_each_member's_sign": {"agree": 2, "disagree": 0}, "on_each_pair's_order": {"agree": 0, "disagree": 0, "too_close_to_tell": 1}}, "r²SCAN+rVV10 against rev-vdW-DF2": {"on_each_member's_sign": {"agree": 2, "disagree": 0}, "on_each_pair's_order": {"agree": 1, "disagree": 0}, "mean_difference": 0.05, "mean_absolute_difference_as_percent_of_the_mean_size": 6.7, "mean_absolute_difference_in_changes_between_members_as_percent_of_their_mean_size": 62.5}, "optB88-vdW against rev-vdW-DF2": {"on_each_member's_sign": {"agree": 2, "disagree": 0}, "on_each_pair's_order": {"agree": 0, "disagree": 0, "too_close_to_tell": 1}, "mean_difference": 0.04, "mean_absolute_difference_as_percent_of_the_mean_size": 9.3, "mean_absolute_difference_in_changes_between_members_as_percent_of_their_mean_size": 87.5}, "RPBE against rev-vdW-DF2": {"on_each_member's_sign": {"agree": 2, "disagree": 0}, "on_each_pair's_order": {"agree": 0, "disagree": 0, "too_close_to_tell": 1}, "mean_difference": -0.16, "mean_absolute_difference_as_percent_of_the_mean_size": 21.3, "mean_absolute_difference_in_changes_between_members_as_percent_of_their_mean_size": 125.0}}}]}